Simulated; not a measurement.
{"formula": "Sr6YRh(BO3)6", "space_group": "R-3", "property": "Seebeck coefficient against doping and temperature", "of": {"carriers": "holes"}, "method": {"name": "Boltzmann equation at a constant relaxation time, on HSE06's bands with spin–orbit coupling, as our own script fitted them to its levels and r²SCAN's", "program": "The DFT code and BoltzTraP2 26.3.1", "known_error": "In our only tests with gaps over 1 eV in r²SCAN, on three oxides and TiCoSb, whose gaps reach 2.2 eV, it fell short of all 14 measured coefficients, typically by a third."}, "notes": ["BoltzTraP2 interpolated the bands from 22 k-points that symmetry leaves distinct, and misses further points near the edges by about 1 meV.", "Each mass is that of one parabolic band with as many holes and the same conductivity or Seebeck coefficient.", "The values without an axis are for grains of all orientations side by side.", "While one sign of carrier conducts, the coefficient depends on how the relaxation time changes with energy, and not on its length. The second set of values has scattering in proportion to the density of states, which in doped crystals missed measurements by more, nearly always falling short, and sometimes had the wrong sign.", "The highest power factor is sought among the dopings of 10¹⁷ to 10²¹ per cm³ that give the coefficient the carriers' own sign, and leave the Fermi level within 0.5 eV of the gap.", "Doping only moves the Fermi level in the static crystal's bands, which is crude at 10²¹ per cm³. Phonon drag and polarons are left out, and whether the crystal can be so doped or so heated isn't calculated.", "The remaining notes are on the crystal's structure and ground state.", "In our tests on compounds of Rh, Ir, Pd, Pt or Au with oxygen or a halogen, the gap in r²SCAN was typically 30 to 50% narrower than HSE06's, which may itself be too wide."], "caution": "Some of these results are doubtful; see the notes after them.", "structure": {"cell": {"a": 12.231, "c": 9.116}, "sites": [["Sr", "18f", 0.0427, 0.4708, 0.3034], ["Y", "3a", 0, 0, 0], ["Rh", "3b", 0, 0, 0.5], ["B", "18f", 0.0562, 0.1928, 0.2408], ["O", "18f", 0.0071, 0.2631, 0.1873], ["O", "18f", 0.0322, 0.8726, 0.1534], ["O", "18f", 0.0419, 0.1631, 0.3895]], "relaxed_in": "r²SCAN", "starting_structure": "a calculated one from the Materials Cloud three-dimensional crystals database, as copied in the data set Massive Atomic Diversity"}, "values": {"net_doping_per_cm3": [1e+18, 1e+19, 1e+20, 1e+21], "seebeck_coefficient_microvolt_per_K": {"300 K": [740, 542, 342, 131], "600 K": [759, 560, 361, 154], "900 K": [774, 576, 377, 172]}, "seebeck_coefficient_with_scattering_by_density_of_states_microvolt_per_K": {"300 K": [749, 551, 352, 146], "600 K": [770, 572, 372, 166], "900 K": [783, 585, 386, 181]}, "seebeck_coefficient_by_axis_microvolt_per_K": {"a": {"300 K": [742, 543, 344, 134], "600 K": [761, 562, 363, 156], "900 K": [775, 577, 378, 174]}, "c": {"300 K": [736, 538, 338, 125], "600 K": [752, 554, 355, 146], "900 K": [769, 571, 372, 167]}}, "conductivity_over_relaxation_time_1e18_per_ohm_m_s": {"300 K": [0.0015, 0.015, 0.15, 1.3], "600 K": [0.00091, 0.0091, 0.09, 0.78], "900 K": [0.00065, 0.0065, 0.064, 0.56]}, "conductivity_over_relaxation_time_by_axis_1e18_per_ohm_m_s": {"a": {"300 K": [0.0017, 0.017, 0.17, 1.5], "600 K": [0.001, 0.01, 0.1, 0.89], "900 K": [0.00074, 0.0074, 0.073, 0.65]}, "c": {"300 K": [0.0011, 0.011, 0.11, 0.97], "600 K": [0.00066, 0.0066, 0.065, 0.56], "900 K": [0.00046, 0.0046, 0.045, 0.39]}}, "fermi_level_below_the_valence_band_top_eV": {"300 K": [-0.19, -0.13, -0.07, 0.0], "600 K": [-0.41, -0.29, -0.17, -0.04], "900 K": [-0.63, -0.45, -0.27, -0.08]}, "conductivity_mass_in_electron_masses": {"300 K": [19, 19, 19, 22], "600 K": [31, 31, 31, 36], "900 K": [44, 44, 44, 50]}, "seebeck_mass_in_electron_masses": {"300 K": [6.8, 6.8, 6.6, 5.1], "600 K": [3.9, 3.9, 3.8, 3.2], "900 K": [2.9, 2.9, 2.9, 2.5]}, "highest_power_factor_over_relaxation_time_1e10_W_per_m_K2_s": {"300 K": 2.7, "600 K": 2.0, "900 K": 1.7}, "doping_at_that_power_factor_per_cm3": {"300 K": 5e+20, "600 K": 6e+20, "900 K": 7e+20}, "seebeck_coefficient_at_that_power_factor_microvolt_per_K": {"300 K": 198, "600 K": 204, "900 K": 200}, "gap_of_these_bands_eV": 4.32}, "ground_state": {"method": "r²SCAN", "program": "dft", "energy_above_hull_meV_per_atom": 0, "magnetic_order": "none"}, "notes_on_the_results": {"notes": ["The holes are so heavy that they may hop rather than move in bands, which the calculation assumes.", "The bands are r²SCAN's, corrected by a fit to HSE06's own levels at 24 k-points. Near the edges the fit misses a point that is left out of it by about 1 meV, on average.", "The bands have a gap of 4.32 eV, against a gap of 2.73 eV in r²SCAN with spin–orbit coupling.", "Within 0.3 eV of their top, the valence bands have maxima at Γ (one valley) and at Γ (one valley, 0.15 eV lower)."]}, "run_times": {"this_property": ["r²SCAN+SOC single point with band energies, 4 runs (32 atoms, 3×3×3 k-mesh): from 14 s (bands at 3 k-points) to 38 s (bands at 24 k-points) on 16 vCPUs (AMD EPYC), summing to 98 s.", "Gaussian-process model of a hybrid's correction to the bands, 3 runs: 1 s each on 4 vCPUs (AMD EPYC), summing to 3 s.", "HSE06+SOC single point with band energies, 3 runs (32 atoms, 3×3×3 k-mesh, bands at 6 k-points, light settings): 4.3 to 4.7 min each on 16 vCPUs (AMD EPYC), summing to 14 min.", "BoltzTraP2, band interpolation and Boltzmann transport (32 atoms, 11 bands, 22 irreducible k-points): 4 s on 4 vCPUs (AMD EPYC).", "BoltzTraP2, band interpolation and search for valleys (32 atoms, 11 bands, 22 irreducible k-points): 2 s on 4 vCPUs (AMD EPYC).", "Together these used 4.1 vCPU-hours."]}}